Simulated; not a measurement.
{"formula": "SrPdZnGe2", "space_group": "I-4m2", "property": "electric field gradients and quadrupole couplings", "method": {"name": "r²SCAN", "program": "our DFT code", "known_error": "In our tests on 74 crystals, 83 quadrupole couplings of various elements lay typically 10% from the measured ones, and within 25% four times in five, though small ones can be far off."}, "notes": ["The gradients are for atoms at rest. Vzz is the tensor's principal value of largest size. A coupling is the size of eQVzz/h, for the isotope's tabulated quadrupole moment Q (Stone, IAEA, INDC(NDS)-0833, 2021).", "The gradient at Pd is what is left of large parts that cancel. In our repeats of gradients over 0.3 × 10²¹ V/m² that passed our other checks, our DFT code's and VASP's sizes differed by over a quarter at 3 of 36 sites of Pd and 12 of 55 of Pt."], "caution": "Some of these results are doubtful; see the notes after them.", "values": {"sites": {"Sr": {"Vzz_1e21_V_per_m2": 0.55, "asymmetry": 0.0, "isotope": "87Sr", "quadrupole_coupling_size_MHz": 4.04, "highest_NQR_line_MHz": 0.673}, "Pd": {"Vzz_1e21_V_per_m2": 0.07, "asymmetry": 0.0, "isotope": "105Pd", "quadrupole_coupling_size_MHz": 1.06, "highest_NQR_line_MHz": 0.318}, "Zn": {"Vzz_1e21_V_per_m2": -0.78, "asymmetry": 0.0, "Vzz_axis": "along c", "isotope": "67Zn", "quadrupole_coupling_size_MHz": 2.29, "highest_NQR_line_MHz": 0.686}, "Ge": {"Vzz_1e21_V_per_m2": 5.73, "asymmetry": 0.06, "isotope": "73Ge", "quadrupole_coupling_size_MHz": 27.1, "highest_NQR_line_MHz": 4.52}}}, "structure": {"cell": {"a": 4.319, "c": 10.603}, "sites": [["Sr", "2a", 0, 0, 0], ["Pd", "2c", 0, 0.5, 0.25], ["Zn", "2d", 0, 0.5, 0.75], ["Ge", "4e", 0, 0, 0.3793]], "relaxed_in": "r²SCAN", "starting_structure": "a calculated one from the Open Quantum Materials Database"}, "ground_state": {"method": "r²SCAN", "program": "our DFT code", "energy_above_hull_meV_per_atom": 0, "magnetic_order": "none"}, "notes_on_the_results": {"notes": ["At Sr, Pd and Ge, a coarser mesh of k-points may change the gradient by up to a quarter, or by 0.04 × 10²¹ V/m² where it is small."]}, "run_times": {"this_property": ["Our DFT code, r²SCAN single point with electric field gradients, 2 runs (5 atoms): 24 s (1,944 k-points) and 51 s (4,000 k-points) on 4 vCPUs (AMD EPYC)."]}}